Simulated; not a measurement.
{"formula": "Y2MgVO6", "space_group": "R-3", "property": "effective masses", "method": {"name": "r²SCAN+U without spin–orbit coupling or phonons, as the bare bands' conductivity masses, averaged over each edge's carriers at 300 K", "program": "The DFT code and BoltzTraP2 26.3.1"}, "notes": ["A carrier's mass is the harmonic mean over directions.", "The distance to the next band is the least at one k-point, among the states within 0.1 eV of the edge.", "A density-of-states mass is that of one band with both spins which would hold as many carriers.", "The moments are held in their order, which a real crystal may have lost at 300 K. Another order, even of nearly the same energy, can halve or double a heavy mass.", "These masses can depend strongly on the U, and with the same U two codes differed by a quarter in one of our tests. Real carriers in such a crystal may hop as small polarons, which are left out.", "Coordinates of k are in the reciprocal axes of the conventional cell.", "The remaining notes are on the crystal's structure and ground state.", "r²SCAN+U can choose the wrong magnetic order, or give one to a crystal that really has none.", "A U can give moments to a compound with one d electron that really has none, as it does the metal SrVO₃, and VO₂, whose ions really pair."], "caution": "Some of these results are doubtful; see the notes after them.", "values": {"electron_mass_mₑ": 5.6, "electron_masses_by_direction_mₑ": {"in the ab plane": 7.8, "along c": 3.6}, "electron_density_of_states_mass_mₑ": 7.8, "effective_density_of_conduction_states_at_300_K_per_cm3": 5.5e+20, "conduction_bottom_at": "zone-boundary point k = (0.5, 0, 0.5)", "distance_to_the_next_conduction_band_of_its_spin_eV": 0.0, "distance_to_the_conduction_bottom_of_the_other_spin_eV": 0.72, "hole_mass_mₑ": 8.8, "hole_masses_by_direction_mₑ": {"in the ab plane": 8.2, "along c": 10}, "hole_density_of_states_mass_mₑ": 12, "effective_density_of_valence_states_at_300_K_per_cm3": 1e+21, "valence_top_at": "near k = (0.7, −0.43, 0.5)", "distance_to_the_next_valence_band_of_its_spin_eV": 1.71, "distance_to_the_valence_top_of_the_other_spin_eV": 1.44}, "structure": {"cell": {"a": 5.466, "c": 12.835}, "sites": [["Y", "6c", 0, 0, 0.2571], ["Mg", "3a", 0, 0, 0], ["V", "3b", 0, 0, 0.5], ["O", "18f", 0.0146, 0.4123, 0.2499]], "relaxed_in": "r²SCAN+U (U = 1 eV on V)", "starting_structure": "a guess, made by putting other elements into another crystal's structure, and relaxing or resizing it with learned potentials"}, "ground_state": {"method": "r²SCAN+U", "program": "dft", "energy_above_hull_meV_per_atom": 70, "magnetic_order": "ferromagnetic"}, "notes_on_the_results": {"notes": ["The gap of these bands, 1.18 eV, is well under HSE06's, 2.78, but HSE06 can overstate the gaps of such compounds, so either may be the nearer."], "on_the_method": {"known_error": "We have no test on magnets or on bands as narrow as its electrons' and holes', whose masses depend strongly on the functional and the U, and whose real carriers often hop as small polarons."}}, "run_times": {"this_property": ["r²SCAN+U single point with band energies, 6 runs (10 atoms, 8×8×8 k-mesh, spin-polarised): from 8 s (bands at 14 k-points) to 42 s (bands at 320 k-points) on 16 vCPUs, summing to 1.8 min.", "BoltzTraP2, band interpolation and Boltzmann transport (10 atoms, 3 bands, 357 irreducible k-points): 8 s on 4 vCPUs (AMD EPYC).", "Together these used 29 vCPU-minutes."]}}